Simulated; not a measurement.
{"formula": "NiB", "space_group": "Cmcm", "property": "Bader charges", "method": {"name": "r²SCAN, with Bader's analysis of the density", "program": "our DFT code", "known_error": "In our tests on over 100 crystals, our DFT code's and VASP's mean charges of an element differed by 0.01 e in the median, and by about 0.3 e at most, in perchlorates, where our DFT code's match a calculation with all the electrons."}, "notes": ["A Bader charge is not an oxidation state: in a salt it's usually smaller, and in an alloy it also counts how the atoms share the space.", "Our own script averages the atoms' charges, and gives any maximum of the density on a bond between two like atoms of a non-metal or metalloid to those atoms.", "Electrons between the atoms, as in an electride, count as an atom's unless the density has a maximum there."], "values": {"mean_charges_e": {"Ni": 0.27, "B": -0.27}, "mean_basin_volumes_Å3": {"Ni": 8.9, "B": 6.9}}, "structure": {"cell": {"a": 2.917, "b": 7.308, "c": 2.964}, "sites": [["Ni", "4c", 0, 0.1467, 0.25], ["B", "4c", 0, 0.432, 0.25]], "relaxed_in": "r²SCAN", "starting_structure": "a measured one from the Crystallography Open Database"}, "ground_state": {"method": "r²SCAN", "program": "our DFT code", "energy_above_hull_meV_per_atom": 2, "magnetic_order": "none"}, "run_times": {"this_property": ["Our DFT code, r²SCAN single point with Bader charges (4 atoms, 6,600 k-points): 30 s on 4 vCPUs (Intel Xeon)."]}}